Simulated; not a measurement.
{"formula": "Ag2HgRuF8", "space_group": "P2/m", "property": "relaxed structure and formation energy", "method": {"name": "r²SCAN", "program": "dft", "known_error": "On oxides and halides in our tests, it missed measured formation enthalpies by 0.07 eV per atom and volumes by 1% on average. Its competing phases and elements may have used any of our builds. Put on one zero, their energies agreed within 0.13 meV per atom in nine of ten, but about one magnetic run in fifty ended in another state."}, "notes": ["The values with spin–orbit coupling rest on a further run, with no atom moved and the spins started along c. All the others leave it out.", "The hull is built from a list of measured and predicted phases of these elements, in the same method. Most of those were relaxed by a learned potential and then loosely by DFT, which in a few left the potential's cell as it was.", "In our tests the cohesive energies of 22 transition metals missed by 0.4 eV per atom on average, and a compound carries its elements' errors in proportion.", "A label such as F1 counts that element's sites, in the structure's order.", "Our list of phases has no other structure of this formula, so none was compared.", "Its gap is called direct or indirect in the zone of the magnetic cell, which is twice as large as the crystal's primitive cell and folds its bands.", "The magnetic orders were compared without spin–orbit coupling, which is strong on Ru, and can change which is lowest.", "r²SCAN can choose the wrong magnetic order, or give one to a crystal that really has none."], "caution": "Some of these results are doubtful; see the notes after them.", "values": {"formation_energy_eV_per_atom": -1.641, "energy_above_hull_meV_per_atom": 14, "cohesive_energy_eV_per_atom": 3.27, "band_gap_eV": 0.74, "gap_is_direct": true, "least_direct_gap_eV": 0.74, "density_g_per_cm3": 5.97, "volume_Å3_per_atom": 15.5, "magnetic_order": "antiferromagnetic", "kind_of_order_is_decided_in_this_method": true, "net_moment_μB_per_formula_unit": 0.0, "formation_energy_with_spin_orbit_eV_per_atom": -1.636, "band_gap_with_spin_orbit_eV": 0.72, "dimensions_of_bonding": 3, "is_polar": false, "nearest_neighbours_Å": {"Ru–F": 1.89, "Hg–F": 2.05, "Ag–F": 2.39}, "neighbours": {"Ag": "6 F (2 at 2.39, 2 at 2.41 and 2 at 2.46 Å) [AgF₆ octahedron, angles 75 to 103°]", "Hg": "6 F (2 at 2.05 and 4 at 2.59 Å, the nearest two 180° apart)", "Ru": "6 F (2 at 1.89 and 4 at 1.96 Å) [RuF₆ octahedron, angles 85 to 95°]", "F1": "1 Hg at 2.05 Å and 2 Ag at 2.41 Å", "F2": "1 Ru at 1.89 Å and 2 Ag at 2.46 Å", "F3": "1 Ru at 1.96 Å, 1 Ag at 2.39 Å and 1 Hg at 2.59 Å"}, "shortest_distances_of_other_pairs_Å": {"Ag–Ag": 3.57, "Hg–Ru": 3.68, "Ag–Ru": 3.92, "Ag–Hg": 3.97}, "lowest_mixture_of_other_formulas": [{"formula": "Ag2RuF6", "space_group": "P4_2/mnm", "share_of_atoms": 0.75, "formation_energy_eV_per_atom": -1.669, "structure_is_from": "OQMD"}, {"formula": "HgF2", "space_group": "Fm-3m", "share_of_atoms": 0.25, "formation_energy_eV_per_atom": -1.614, "structure_is_from": "the Materials Project"}], "energy_above_that_mixture_meV_per_atom": 14}, "structure": {"cell": {"a": 4.793, "b": 7.353, "c": 5.285, "beta": 92.59}, "sites": [["Ag", "2i", 0, 0.2575, 0], ["Hg", "1g", 0.5, 0, 0.5], ["Ru", "1h", 0.5, 0.5, 0.5], ["F", "2m", 0.163, 0, 0.2459], ["F", "2n", 0.1716, 0.5, 0.2883], ["F", "4o", 0.362, 0.3035, 0.7101]], "relaxed_in": "r²SCAN", "before_relaxation": {"source": "a calculated one from the Alexandria database", "space_group": "P2/m", "cell": {"a": 5.05, "b": 7.437, "c": 5.336, "beta": 92.01}, "sites": [["Ag", "2i", 0, 0.256, 0], ["Hg", "1g", 0.5, 0, 0.5], ["Ru", "1h", 0.5, 0.5, 0.5], ["F", "2m", 0.1908, 0, 0.2245], ["F", "2n", 0.2007, 0.5, 0.2655], ["F", "4o", 0.3415, 0.3031, 0.695]]}}, "notes_on_the_results": {"notes": ["DFT reaches this structure both by itself and after a learned potential has taken the relaxation's first steps. No distortion of lower symmetry was looked for, except any that an order of spins or orbitals brings, so the crystal may be unstable against one.", "Through its 6 F, Ag shares edges with 2 Ag, and corners with 4 Hg and 4 Ru. Through its 6 F, Hg shares edges with 2 Ru, and corners with 8 Ag. Through its 6 F, Ru shares edges with 2 Hg, and corners with 8 Ag.", "The formation energy is relative to fcc Ag, solid Hg, hcp Ru and F₂ molecules.", "Without a U, the gap in r²SCAN of a compound with moments on an open d shell can be several times too narrow."]}, "run_times": {"relaxation_and_ground_state": ["The learned potential PET-MAD, first guess at the structure, which DFT may not use (12 atoms): 15 s on 4 vCPUs (Intel Xeon).", "r²SCAN single point, 6 runs (12 atoms): from 13 s (96 k-points, light settings) to 25 s (60 k-points, spin-polarised) on 4 vCPUs (Intel Xeon), summing to 2.0 min.", "r²SCAN single point, 12 runs (spin-polarised): from 14 s (12 atoms, 224 k-points) to 31 s (24 atoms, 112 k-points) on 16 vCPUs (Intel Xeon), summing to 4.5 min.", "r²SCAN relaxation, 3 runs (12 atoms, spin-polarised): from 15 s (96 k-points, 2 steps) to 26 s (120 k-points, 8 steps) on 16 vCPUs (Intel Xeon), summing to 56 s.", "r²SCAN single point with band energies, 4 runs (24 atoms, spin-polarised): from 12 s (32 k-points, bands at 13 k-points) to 54 s (112 k-points, bands at 46 k-points) on 16 vCPUs, summing to 2.0 min.", "r²SCAN+SOC single point with band energies (24 atoms, 32 k-points, bands at 13 k-points): 87 s on 16 vCPUs (Intel Xeon).", "Together these used 2.5 vCPU-hours."]}}